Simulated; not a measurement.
{"formula": "CaPdSi", "space_group": "Pnma", "property": "electric field gradients and quadrupole couplings", "method": {"name": "r²SCAN", "program": "our DFT code", "known_error": "In our tests on 74 crystals, 83 quadrupole couplings of various elements lay typically 10% from the measured ones, and within 25% four times in five, though small ones can be far off."}, "notes": ["The gradients are for atoms at rest. Vzz is the tensor's principal value of largest size. A coupling is the size of eQVzz/h, for the isotope's tabulated quadrupole moment Q (Stone, IAEA, INDC(NDS)-0833, 2021).", "The gradient at Pd is what is left of large parts that cancel. In our repeats of gradients over 0.3 × 10²¹ V/m² that passed our other checks, our DFT code's and VASP's sizes differed by over a quarter at 3 of 36 sites of Pd and 12 of 55 of Pt."], "caution": "Some of these results are doubtful; see the notes after them.", "structure": {"cell": {"a": 7.138, "b": 4.4, "c": 7.235}, "sites": [["Ca", "4c", 0.008, 0.25, 0.1897], ["Pd", "4c", 0.3171, 0.25, 0.9077], ["Si", "4c", 0.1796, 0.25, 0.5856]], "relaxed_in": "r²SCAN", "starting_structure": "a calculated one from the Alexandria database"}, "values": {"sites": {"Ca": {"Vzz_1e21_V_per_m2": 1.12, "asymmetry": 0.39, "Vzz_axis": "along c", "isotope": "43Ca", "quadrupole_coupling_size_MHz": 1.1, "highest_NQR_line_MHz": 0.232}, "Pd": {"Vzz_1e21_V_per_m2": 6.43, "asymmetry": 0.44, "isotope": "105Pd", "quadrupole_coupling_size_MHz": 103, "highest_NQR_line_MHz": 29.7}, "Si": {"Vzz_1e21_V_per_m2": 2.08, "asymmetry": 0.17}}}, "ground_state": {"method": "r²SCAN", "program": "our DFT code", "energy_above_hull_meV_per_atom": 57, "magnetic_order": "none"}, "notes_on_the_results": {"notes": ["At Pd and Si, a coarser mesh of k-points may change the gradient by up to a quarter, or by 0.04 × 10²¹ V/m² where it is small.", "The remaining notes are on the crystal's structure and ground state.", "Another structure of this formula, one from the Materials Project in space group P2_1/c, lies 49 meV per atom below the crystal."]}, "run_times": {"this_property": ["Our DFT code, r²SCAN single point with electric field gradients, 2 runs (12 atoms): 12 s (400 k-points) and 20 s (882 k-points) on 16 vCPUs (Intel Xeon)."]}}